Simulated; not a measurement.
{"formula": "CaTi2SnO6", "space_group": "Amm2", "property": "Seebeck coefficient against doping and temperature", "of": {"carriers": "holes"}, "method": {"name": "Boltzmann equation at a constant relaxation time, on HSE06's bands with spin–orbit coupling, as our own script fitted them to its levels and r²SCAN's", "program": "The DFT code and BoltzTraP2 26.3.1", "known_error": "In our only tests with gaps over 1 eV in r²SCAN, on three oxides and TiCoSb, whose gaps reach 2.2 eV, it fell short of all 14 measured coefficients, typically by a third."}, "notes": ["BoltzTraP2 interpolated the bands from 223 k-points that symmetry leaves distinct, and misses further points near the edges by about 1 meV.", "Each mass is that of one parabolic band with as many holes and the same conductivity or Seebeck coefficient.", "The values without an axis are for grains of all orientations side by side.", "While one sign of carrier conducts, the coefficient depends on how the relaxation time changes with energy, and not on its length. The second set of values has scattering in proportion to the density of states, which in doped crystals missed measurements by more, nearly always falling short, and sometimes had the wrong sign.", "The highest power factor is sought among the dopings of 10¹⁷ to 10²¹ per cm³ that give the coefficient the carriers' own sign, and leave the Fermi level within 0.5 eV of the gap.", "Doping only moves the Fermi level in the static crystal's bands, which is crude at 10²¹ per cm³. Phonon drag and polarons are left out, and whether the crystal can be so doped or so heated isn't calculated.", "The remaining notes are on the crystal's structure and ground state.", "The gap in r²SCAN is typically 20 to 30% too narrow, by our tests."], "values": {"net_doping_per_cm3": [1e+18, 1e+19, 1e+20, 1e+21], "seebeck_coefficient_microvolt_per_K": {"300 K": [570, 372, 181, 47], "600 K": [651, 453, 258, 92], "900 K": [702, 503, 307, 129]}, "seebeck_coefficient_with_scattering_by_density_of_states_microvolt_per_K": {"300 K": [534, 337, 149, 15], "600 K": [607, 409, 213, 38], "900 K": [649, 450, 253, 67]}, "seebeck_coefficient_by_axis_microvolt_per_K": {"a": {"300 K": [578, 380, 187, 39], "600 K": [648, 450, 253, 70], "900 K": [685, 487, 289, 97]}, "b": {"300 K": [603, 404, 209, 63], "600 K": [686, 488, 291, 118], "900 K": [738, 539, 342, 158]}, "c": {"300 K": [562, 364, 173, 42], "600 K": [641, 443, 248, 84], "900 K": [691, 493, 297, 119]}}, "conductivity_over_relaxation_time_1e18_per_ohm_m_s": {"300 K": [0.023, 0.23, 2.3, 19], "600 K": [0.022, 0.22, 2.1, 18], "900 K": [0.019, 0.19, 1.8, 15]}, "conductivity_over_relaxation_time_by_axis_1e18_per_ohm_m_s": {"a": {"300 K": [0.007, 0.071, 0.72, 6.1], "600 K": [0.0067, 0.067, 0.66, 5.2], "900 K": [0.0056, 0.056, 0.54, 4.1]}, "b": {"300 K": [0.011, 0.11, 1.2, 15], "600 K": [0.013, 0.13, 1.3, 15], "900 K": [0.013, 0.13, 1.3, 13]}, "c": {"300 K": [0.053, 0.52, 5.0, 37], "600 K": [0.045, 0.45, 4.4, 33], "900 K": [0.037, 0.37, 3.6, 29]}}, "fermi_level_below_the_valence_band_top_eV": {"300 K": [-0.11, -0.05, 0.02, 0.19], "600 K": [-0.27, -0.15, -0.03, 0.17], "900 K": [-0.46, -0.28, -0.1, 0.14]}, "conductivity_mass_in_electron_masses": {"300 K": [1.2, 1.2, 1.2, 1.5], "600 K": [1.3, 1.3, 1.3, 1.6], "900 K": [1.5, 1.5, 1.5, 1.8]}, "seebeck_mass_in_electron_masses": {"300 K": [1.8, 1.8, 1.7, 1.6], "600 K": [1.7, 1.7, 1.7, 1.6], "900 K": [1.7, 1.7, 1.7, 1.6]}, "highest_power_factor_over_relaxation_time_1e10_W_per_m_K2_s": {"300 K": 7.7, "600 K": 18, "900 K": 27}, "doping_at_that_power_factor_per_cm3": {"300 K": 1e+20, "600 K": 4e+20, "900 K": 6e+20}, "seebeck_coefficient_at_that_power_factor_microvolt_per_K": {"300 K": 152, "600 K": 155, "900 K": 166}, "gap_of_these_bands_eV": 2.87}, "structure": {"cell": {"a": 3.711, "b": 7.502, "c": 9.218}, "sites": [["Ca", "2a", 0, 0, 0], ["Ti", "4e", 0.5, 0.2485, 0.281], ["Sn", "2a", 0, 0, 0.4975], ["O", "2b", 0.5, 0, 0.366], ["O", "2b", 0.5, 0, 0.8191], ["O", "4d", 0, 0.2383, 0.3482], ["O", "4e", 0.5, 0.1964, 0.0974]], "relaxed_in": "r²SCAN", "starting_structure": "a calculated one, made by putting other elements into a structure from the Materials Project or the Crystallography Open Database and relaxing it with the learned potential PET-OMat"}, "ground_state": {"method": "r²SCAN", "program": "dft", "energy_above_hull_meV_per_atom": 39, "magnetic_order": "none"}, "notes_on_the_results": {"notes": ["The bands are r²SCAN's, corrected by a fit to HSE06's own levels at 44 k-points. Near the edges the fit misses a point that is left out of it by about 1 meV, on average.", "The bands have a gap of 2.87 eV, against a gap of 1.95 eV in r²SCAN with spin–orbit coupling.", "Within 0.3 eV of their top, the valence bands have maxima at the zone-boundary point k = (0, 0, 1) (one valley). Here k is in the reciprocal axes of the conventional cell. Valleys with a barrier of under 15 meV between them count as one."]}, "run_times": {"this_property": ["r²SCAN+SOC single point with band energies, 3 runs (10 atoms, 72 k-points): from 15 s (bands at 53 k-points) to 40 s (bands at 133 k-points) on 16 vCPUs, summing to 74 s.", "r²SCAN+SOC single point with band energies, 3 runs (10 atoms, 72 k-points): from 14 s (bands at 6 k-points) to 19 s (bands at 12 k-points) on 4 vCPUs (AMD EPYC), summing to 50 s.", "Gaussian-process model of a hybrid's correction to the bands, 3 runs: 2 s each on 4 vCPUs (AMD EPYC), summing to 6 s.", "HSE06+SOC single point with band energies, 2 runs (10 atoms, 45 k-points, light settings): 54 s (bands at 14 k-points) and 77 s (bands at 18 k-points) on 16 vCPUs (AMD EPYC).", "BoltzTraP2, band interpolation and Boltzmann transport (10 atoms, 10 bands, 223 irreducible k-points): 8 s on 4 vCPUs (AMD EPYC).", "BoltzTraP2, band interpolation and search for valleys (10 atoms, 10 bands, 223 irreducible k-points): 3 s on 4 vCPUs (AMD EPYC).", "Together these used 59 vCPU-minutes."]}}